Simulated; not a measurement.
{"property": "core-level binding energies and their shifts (XPS)", "surface": "dried amorphous SiO₂, with strained, exposed Si and 1.4 free OH per nm²", "species": "EtSH (ethanethiol), after a reaction on the surface. It is split into C2H5S (bonded to the surface's Si) and H (bonded to the surface's O). Within the adsorbate 1 S–H bond opened. Within the slab 1 Si–O bond opened.", "structure_from": "r²SCAN+rVV10 in our DFT code relaxed it, after a search with a learned potential. That search was for the whole adsorbate and met this product on the way, so other products may lie lower, and the barrier to it wasn't calculated.", "series": ["Core levels of the products of the adsorption of H2S and the thiols, RSH, on dried amorphous SiO₂, with strained, exposed Si and 1.4 free OH per nm², changing the group R", "Core levels of the products of the adsorption of ethyl compounds, EtX, on dried amorphous SiO₂, with strained, exposed Si and 1.4 free OH per nm², changing the head group X", "Core levels of the products of the adsorption of EtSH on amorphous SiO₂, changing how the surface is ended"], "slab": "The slab was cut from a glass that the learned potential PET-MAD-S 1.6 quenched from the melt, and that r²SCAN+rVV10 relaxed to zero stress. Its lower part is held, and the cut bonds there are capped with H or OH. That potential chose which silanols to condense, and annealed the top, and r²SCAN+rVV10 then chose among several forms. Here its cell has 58 O, 29 Si, 14 H, 2 C and S in all, on 1.45 nm², which makes 0.69 of the added species per nm². This is one patch of 1.5 nm² of one glass, whose sites differ from each other and from other patches'. It has strained small rings, and hollows about 5 Å deep. Its two silanols are a vicinal pair, with no hydrogen bond. One top Si is strongly flattened, and may be unusually reactive. The clean face is metastable, as a rearranged form of a slab of 95 atoms lies about 2.4 eV lower in r²SCAN+rVV10.", "definition": "A binding energy is the energy that takes one electron out of that atom's core shell, with the other electrons relaxed and the nuclei held, as in the main line of an X-ray photoelectron spectrum (XPS). It counts from the clean face's vacuum level, with the substrate's own lines held where they are on the clean face, as spectra are aligned in practice. A measured spectrum counts from the sample's Fermi level, and so lies several eV lower, so it's the distances between the lines here, the substrate's included, that compare with one. A shift is this line less the other, so that a positive one is a higher binding energy. Its initial-state part is the change in the depth of the shell's Kohn–Sham level without a hole, and its final-state part is the rest, which is negative where the hole is better screened. Satellites, multiplets and vibrations are left out.", "method": "Plane-wave PAW DFT in VASP 6.6.1, in r²SCAN, HSE06 and PBEsol, all on that one structure, with a cutoff of 450 eV, real-space projectors, Gaussian smearing of 0.05 eV, the Γ point, and the Coulomb kernel cut off across the vacuum. The PAW files are O, Si_GW, H, C and S_GW. Each energy is the difference of two self-consistent total energies, with and without the hole (ΔSCF). The hole is spherical and has no spin, and the rest of the core is frozen. The runs have no spin. The electron leaves the slab. Our own classical correction turns the thin slab, with a hole in every cell, into a thick solid with one hole. It treats the hole as a charge in a layered dielectric (after Komsa and Pasquarello, Phys. Rev. Lett. 110, 095505, 2013), whose permittivity is the slab's own answer to a field in r²SCAN. With a hole the bands' fillings are held, with few or no empty bands, so VASP's warnings of too few bands and of their order are expected. The energy is minimised until a step gains under 3 meV, or for at most 16 steps (twice, if those still gain over 30), in PBEsol from the ground state's orbitals, and then in each other functional from the last one's. That aims at the state which grows out of the ground state, though where the hole pulls an empty level down, electrons can drift into it. Charges are Bader's, from critic2, and count the hole's own. They're only a rough guide to a shift, since a hole makes its atom's basin swell, and the border between two atoms of one element moves easily. So a species' gain of Bader electrons overstates what the hole draws from the slab, most of all where its atom is bonded to the surface. A bond here is a distance within about 0.4 Å of the sum of two covalent radii.", "scale": "The calculation gives only differences, so each functional is made to match one measured line of each element, which no shift depends on: S 2p3/2 at 170.2 eV in H2S gas (as given by Jolly, 1980); C 1s at 290.84 eV in CH4 gas (as given by Wang and Chong, 2025); Si 2p3/2 at 107.1 eV in SiH4 gas (our estimate from the 107.3 eV that Ozaki et al., 2016 give for Si 2p, which we take for the doublet's centre); O 1s at 539.9 eV in H2O gas (as given by Ozaki et al., 2016).", "known_errors": "Our lab check was on OH, water and small molecules on oxides, half of them on TiO₂. r²SCAN missed 14 measured shifts between two lines of one element in one sample by 0.30 eV on average, or 11% of their mean size (HSE06 by 0.31 eV and PBEsol by 0.29 eV), and by 1.1 at most, and had the right sign in 14 of the 14 of 0.2 eV or more. It missed 4 distances between lines of unlike elements by 0.34 eV on average, or 0.16% (HSE06 by 0.26 eV and PBEsol by 0.53 eV), and by 0.5 at most. That met our own marks. It had no case like this one, with such a species on this sort of substrate, so these values' errors may be larger. On the molecules by which we chose the PAW files, r²SCAN's shifts differed on average from those of all-electron PySCF, whose whole core relaxes, by 0.29 eV for S (6%; 6 molecules; 0.05 eV in the final-state part alone), 0.05 eV for C (1%; 10 molecules; 0.03 eV in the final-state part alone), 0.18 eV for Si (7%; 6 molecules; 0.11 eV in the final-state part alone) and 0.03 eV for O (2%; 8 molecules; 0.05 eV in the final-state part alone). In tests on a few insulators and semiconductors, a line moved by 0.03 eV on average and 0.16 at most with the holes twice as far apart, at the same coverage (21 holes, in PBEsol); by 0.03 eV on average and 0.10 at most with a thicker slab (9 holes, in PBEsol); by 0.01 eV on average and 0.08 at most with a finer k-mesh (15 holes, in PBEsol); by 0.03 eV on average and 0.13 at most with a cutoff of 600 eV and exact projectors (9 holes, in r²SCAN). Between our thin slabs of one compound, the distance of the substrate's own lines from each other varies by up to about 0.4 eV (0.7 in SrTiO₃). No shift of a surface species from a free molecule was checked against measurements, and such a one also has the error of the face's vacuum level. The lines are for this coverage, and include the field of the species in the other cells. In three PBEsol tests outside metals, a quarter of the coverage moved a line by 0.14 to 0.37 eV, or 14 to 27% of the species' change to the vacuum level. A line also depends on its structure: bonds 0.02 Å shorter moved one molecule's Hf 4f by 0.22 eV.", "substrate": {"about": "Its own lines are of a hole on one atom near the clean slab's middle, which is only 5 Å under its outermost atoms, moved by their initial-state shifts to the mean of that element's atoms there.", "binding_energy_eV": {"Si 2p3/2": {"r²SCAN": 108.81, "HSE06": 108.85, "PBEsol": 108.57}, "O 1s": {"r²SCAN": 538.17, "HSE06": 538.16, "PBEsol": 538.18}}, "standard_deviation_of_those_atoms'_levels_in_r²SCAN_eV": {"Si": 0.18, "O": 0.16}, "electronic_permittivity_in_the_slab's_middle_in_r²SCAN": 2.3, "change_of_the_vacuum_level_from_the_clean_face's_in_r²SCAN_eV": 0.15}, "lines": [{"line": "S 2p3/2", "atom": "S1", "which_is": "S in C2H5S, bonded to C, and to Si of the surface", "atoms_like_it_with_itself": 1, "bond_lengths_ang": {"C": [1.86], "surface Si": [2.14]}, "hydrogen_bonds": ["accepted from O, 2.11 Å from the H"], "height_over_the_clean_face's_outermost_heavy_atom_ang": 0.5, "binding_energy_eV": {"r²SCAN": 168.22, "HSE06": 168.27, "PBEsol": 168.32}, "shifts": [{"from": "free EtSH's S bonded to H and C", "eV": {"r²SCAN": -0.95, "HSE06": -0.92, "PBEsol": -0.9}, "initial-state_part_in_r²SCAN_eV": 0.38, "final-state_part_in_r²SCAN_eV": -1.33}], "in_r²SCAN": {"bader_charge_without_and_with_the_hole_e": [-0.75, -0.4], "species'_gain_of_bader_electrons_with_the_hole": 0.27, "correction_for_the_hole's_images_already_included_eV": 2.28}}, {"line": "C 1s", "atom": "C2", "which_is": "C in C2H5S, bonded to 2 H, C and S", "atoms_like_it_with_itself": 1, "bond_lengths_ang": {"H": [1.09, 1.09], "C": [1.51], "S": [1.86]}, "height_over_the_clean_face's_outermost_heavy_atom_ang": -0.5, "binding_energy_eV": {"r²SCAN": 290.85, "HSE06": 290.89, "PBEsol": 290.87}, "shifts": [{"from": "free EtSH's C bonded to 2 H, C and S", "eV": {"r²SCAN": -0.69, "HSE06": -0.67, "PBEsol": -0.72}, "initial-state_part_in_r²SCAN_eV": 0.29, "final-state_part_in_r²SCAN_eV": -0.98}], "in_r²SCAN": {"bader_charge_without_and_with_the_hole_e": [-0.03, -1.04], "species'_gain_of_bader_electrons_with_the_hole": 0.15, "correction_for_the_hole's_images_already_included_eV": 2.27}}, {"line": "C 1s", "atom": "C3", "which_is": "C in C2H5S, bonded to 3 H and C", "atoms_like_it_with_itself": 1, "bond_lengths_ang": {"H": [1.09, 1.09, 1.09], "C": [1.51]}, "height_over_the_clean_face's_outermost_heavy_atom_ang": -0.8, "binding_energy_eV": {"r²SCAN": 289.99, "HSE06": 290.0, "PBEsol": 289.97}, "shifts": [{"from": "free EtSH's C bonded to 3 H and C", "eV": {"r²SCAN": -0.91, "HSE06": -0.91, "PBEsol": -0.95}, "initial-state_part_in_r²SCAN_eV": 0.01, "final-state_part_in_r²SCAN_eV": -0.92}], "in_r²SCAN": {"bader_charge_without_and_with_the_hole_e": [0.02, -1.09], "species'_gain_of_bader_electrons_with_the_hole": 0.11, "correction_for_the_hole's_images_already_included_eV": 2.23}}, {"line": "Si 2p3/2", "atom": "Si4", "which_is": "surface Si bonded to 3 O, and to S of the species", "atoms_like_it_with_itself": 1, "bond_lengths_ang": {"O": [1.64, 1.64, 1.65], "species S": [2.14]}, "height_over_the_clean_face's_outermost_heavy_atom_ang": -1.0, "binding_energy_eV": {"r²SCAN": 108.42, "HSE06": 108.48, "PBEsol": 108.23}, "shifts": [{"from": "the substrate's own line", "eV": {"r²SCAN": -0.4, "HSE06": -0.37, "PBEsol": -0.34}, "initial-state_part_in_r²SCAN_eV": -0.07, "final-state_part_in_r²SCAN_eV": -0.33}], "in_r²SCAN": {"bader_charge_without_and_with_the_hole_e": [3.08, 2.81], "correction_for_the_hole's_images_already_included_eV": 2.21}}, {"line": "O 1s", "atom": "O5", "which_is": "surface O bonded to H and Si", "atoms_like_it_with_itself": 1, "bond_lengths_ang": {"H": [0.98], "Si": [1.6]}, "hydrogen_bonds": ["donated to S, 2.11 Å from the H"], "height_over_the_clean_face's_outermost_heavy_atom_ang": -1.3, "binding_energy_eV": {"r²SCAN": 537.62, "HSE06": 537.61, "PBEsol": 537.6}, "shifts": [{"from": "the substrate's own line", "eV": {"r²SCAN": -0.54, "HSE06": -0.55, "PBEsol": -0.58}, "initial-state_part_in_r²SCAN_eV": -0.63, "final-state_part_in_r²SCAN_eV": 0.09}], "in_r²SCAN": {"bader_charge_without_and_with_the_hole_e": [-1.53, -0.89], "correction_for_the_hole's_images_already_included_eV": 2.18}}], "agreement_of_the_functionals": {"shifts_whose_sign_they_agree_on": 5, "shifts_whose_sign_they_disagree_on": 0, "their_mean_span": "0.05 eV, or 7% of the shifts' mean size"}, "clean_face's_top_atoms'_binding_energies_in_r²SCAN_eV": ["O bonded to H and Si, 0.3 Å deep: 538.64", "Si bonded to 4 O, 1.1 Å deep: 109.34", "O bonded to 2 Si, 1.6 Å deep: 537.91"], "structure": {"about": "In Å, with z along the outward normal. The atoms with lines are numbered, and the rest of the species and the slab's nearest atoms follow.", "cell_ang": [[12.048, 0.0, 0.0], [-0.184, 12.041, 0.0], [0.0, 0.0, 21.0]], "atoms": ["S1 0.00 0.00 0.00", "C2 -1.51 0.48 -0.97", "C3 -1.66 1.94 -1.31", "Si4 1.54 -0.27 -1.45", "O5 -0.69 -2.25 -1.79", "H -2.67 2.10 -1.71", "H -1.54 2.58 -0.44", "H -0.95 2.25 -2.08", "H -2.31 0.15 -0.31", "H -1.54 -0.14 -1.86", "H -0.51 -1.83 -0.93", "Si -0.11 -3.69 -2.18", "O 2.36 -1.65 -1.12", "O 2.55 1.02 -1.37", "O 0.88 -0.24 -2.96", "O -1.17 -4.77 -1.54", "O 1.07 3.13 -0.76", "H 0.66 3.97 -0.96", "O -0.34 -3.92 -3.79", "O -4.30 3.96 -2.72", "O 1.52 -3.80 -1.96", "O -4.53 1.25 -3.70", "Si 2.25 2.59 -1.71", "Si 1.33 -0.78 -4.42", "Si 2.91 -2.85 -2.17", "O 1.85 2.68 -3.28", "Si -5.05 2.82 -3.62", "O 3.86 -1.74 -2.99", "O 0.18 4.60 -3.86", "O -3.22 -3.82 -3.10", "O -2.09 3.66 -4.84", "O 1.63 -2.38 -4.25", "Si -2.53 -5.13 -2.40", "O 2.79 -0.13 -4.74"]}, "run_times": ["the ground state of a slab in VASP, in PBEsol and then r²SCAN and then HSE06, with its answer to a field (104 atoms): 1,032 s on 16 vCPUs (AMD EPYC).", "a core hole of a slab in VASP, in PBEsol and then r²SCAN and then HSE06, 5 runs (104 atoms): 370 to 765 s each on 16 vCPUs (AMD EPYC)."]}